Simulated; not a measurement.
{"formula": "CuGaCOCl4", "space_group": "P-1", "property": "band gap under pressure", "method": {"name": "r²SCAN+rVV10, from cells of slightly less and more volume with the shape and atoms relaxed, at 0 K", "program": "dft", "known_error": "In our tests of r²SCAN on nine mostly stiff crystals without moments, the gap's dE/d ln V was on average 1.0 eV from the measured one and its dE/dP 7 meV per GPa, though a soft crystal's error per GPa can be many times that."}, "notes": ["The remaining notes are on the crystal's structure and ground state.", "r²SCAN binds monovalent Cu in halides too weakly against divalent Cu and the metal, by 0.3 to 0.5 eV for each Cu atom in our tests against measurement. So it makes the real CuCl, CuBr and CuI unstable, and halides with less Cu too stable.", "r²SCAN+rVV10 puts Cu's and Ag's filled d levels too high, so such a compound's gap is typically 1 to 2 eV too narrow, and can close."], "caution": "Some of these results are doubtful; see the notes after them.", "structure": {"cell": {"a": 6.909, "b": 6.66, "c": 8.466, "alpha": 69.74, "beta": 84.82, "gamma": 86.34}, "sites": [["Cu", "2i", 0.2426, 0.0258, 0.2264], ["Ga", "2i", 0.2497, 0.2183, 0.761], ["C", "2i", 0.2639, 0.2937, 0.2271], ["O", "2i", 0.2852, 0.4559, 0.237], ["Cl", "2i", 0.017, 0.1828, 0.6112], ["Cl", "2i", 0.2118, 0.5053, 0.8215], ["Cl", "2i", 0.2561, 0.9245, 0.9883], ["Cl", "2i", 0.4794, 0.7903, 0.3949]], "relaxed_in": "r²SCAN+rVV10", "starting_structure": "a calculated one from the Materials Cloud three-dimensional crystals database, as copied in the data set Massive Atomic Diversity"}, "values": {"gap_slope_with_pressure_meV_per_GPa": null, "gap_slope_with_log_volume_eV": null, "least_direct_gap_slope_with_log_volume_eV": null, "hydrostatic_bulk_modulus_GPa": null}, "ground_state": {"method": "r²SCAN+rVV10", "program": "dft", "energy_above_hull_meV_per_atom": 75, "band_gap_eV": 3.74, "magnetic_order": "none"}, "notes_on_the_results": {"notes": ["Under pressure the cell's shape doesn't follow smoothly, so the numbers that follow may be far off, and don't count as results. With 2% less and more volume (steps of 0.02 in ln V), and the shape and atoms relaxed, the pressure changes by +0.25 and −0.22 GPa, which is a bulk modulus of 11.7 GPa. Each 1% of volume changes a by 0.19%, b by 0.35% and c by 0.34%, and the angles too. The r²SCAN+rVV10 gap changes by −5 meV when squeezed and by +1 meV when stretched, so dE/d ln V is 0.15 eV and dE/dP is −13.0 meV per GPa. The least direct gap changes by +6 meV when squeezed and by −9 meV when stretched, so its dE/d ln V is −0.36 eV and its dE/dP is 30.8 meV per GPa.", "The remaining notes are on the crystal's structure and ground state.", "The crystal's relaxation moved far from the starting structure."]}, "run_times": {"this_property": ["r²SCAN+rVV10 relaxation in a fixed cell, 11 runs (16 atoms, 120 k-points): from 16 s (1 step) to 40 s (6 steps) on 16 vCPUs (AMD EPYC), summing to 5.7 min.", "r²SCAN+rVV10 single point with band energies, 3 runs (16 atoms, bands at 75 k-points): from 11 s (32 k-points) to 11 s (24 k-points) on 16 vCPUs (AMD EPYC), summing to 33 s.", "Together these used 1.7 vCPU-hours."]}}